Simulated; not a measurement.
{"formula": "GdAl2", "space_group": "Fd-3m", "property": "relaxed structure and ground state", "method": {"name": "LDA", "program": "dft", "in_general": "The crystal is relaxed with density functional theory in a plane-wave PAW code, using LDA, the local density approximation, with spin. DFT starts from a learned potential's guess (PET-MAD or PET-OMat) where that lies near the starting structure, and from the starting structure too where the guess goes far. A few collinear magnetic orders are tried wherever a moment survives, and the relaxation keeps the starting symmetry unless such an order lowers it. All this is at 0 K, for perfectly ordered crystals, without zero-point energy, spin–orbit coupling, a Hubbard U or long-range dispersion forces.", "caveats": ["Its PAW files were made for PBE, and in tests two programs' LDA formation energies typically differed by 0.01 eV per atom, and by 0.02 in oxides."]}, "values": {"volume_Å3_per_atom": 19.42, "density_g_per_cm3": 6.02, "formation_energy_eV_per_atom": -0.548, "band_gap_eV": 0.0, "magnetic_order": "ferromagnetic", "net_spin_moment_μB_per_formula_unit": 7.34, "largest_atomic_spin_moment_μB": 7.12}, "structure": {"origin_choice": 2, "cell": {"a": 7.754}, "sites": [["Gd", "8a", 0.125, 0.125, 0.125], ["Al", "16d", 0.5, 0.5, 0.5]], "relaxed_in": "LDA", "starting_structure": "a calculated one from the Materials Project", "before_relaxation": {"space_group": "Fd-3m", "origin_choice": 2, "cell": {"a": 7.884}, "sites": [["Gd", "8a", 0.125, 0.125, 0.125], ["Al", "16d", 0.5, 0.5, 0.5]]}}, "notes_on_the_results": {"notes": ["Relaxed GdAl₂: space group Fd-3m, 6 atoms in the primitive cell, 19.42 Å³ per atom, 6.02 g/cm³", "Neighbours: Gd has 12 Al at 3.21 Å and 4 Gd at 3.36 Å. Al has 6 Al at 2.74 Å and 6 Gd at 3.21 Å [icosahedron].", "Formation energy: −0.548 eV per atom, from hcp Gd (space group P6_3/mmc, antiferromagnetic in LDA, unlike the real metal) and fcc Al (space group Fm-3m).", "Magnetism: ferromagnetic, with a net moment of 7.34 μB per formula unit (μ₀M = 1.469 T). The moments within atomic spheres, whose radii are about 0.4 of each atom's shortest bond and so grow with it, are Gd 7.12 μB.", "This is the lowest state found from six collinear starts. On the structure relaxed from parallel spins, rougher runs with fewer k-points give the states these energies in meV per Gd, by the share of Gd–Gd pairs that are opposed: parallel, 0; 1/4 at 3.36 Å and 7/12 at 6.43 Å, +15.6; 1/4 at 3.36 Å and 3/4 at 6.43 Å, +18.0; all at 3.36 Å and all at 6.43 Å, +22. With the full k-points, and relaxed only where that promised a gain, the best other state lies 14.1 meV per Gd higher. The list leaves out further states, from +26 up.", "Band gap (LDA): none, so it is a metal. The density of states at the Fermi level, averaged over about 0.1 eV, is 0.57 per eV per atom. Its spin polarisation is 37%, in favour of the minority spin."]}, "run_times": {"this_calculation": ["LDA single point, 10 runs (spin-polarised): from 7 s (6 atoms, 5×5×5 k-mesh) to 19 s (12 atoms, 216 k-points, light settings) on 4 vCPUs (AMD EPYC), summing to 1.8 min.", "LDA single point, 3 runs (spin-polarised): from 6 s (12 atoms, 512 k-points) to 23 s (24 atoms, 256 k-points) on 16 vCPUs, summing to 37 s.", "LDA relaxation (6 atoms, 7×7×7 k-mesh, spin-polarised, 2 steps): 9 s on 4 vCPUs (AMD EPYC).", "LDA relaxation (24 atoms, 256 k-points, spin-polarised, 4 steps): 30 s on 16 vCPUs (AMD EPYC).", "LDA single point with band energies (6 atoms, 1,024 k-points, bands at 72 k-points, spin-polarised): 13 s on 4 vCPUs (AMD EPYC).", "Together these used 27 vCPU-minutes."]}}